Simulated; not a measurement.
{"formula": "Al2BiSb", "space_group": "I-42d", "property": "point defect", "of": {"defect": "O on Sb's site"}, "method": {"name": "r²SCAN+rVV10 supercell at one k-point, searched from several starting structures in PBEsol, corrected for its size, and set against HSE06's band edges", "program": "VASP 6.6.1, with our DFT code for the band edges and the permittivity, and pydefect 0.10.1 for the correction"}, "notes": ["Charges from +1 to −3 were calculated, in a supercell of 48 atoms whose images lie 11.7 Å apart. There, at one mean-value k-point, away from Γ, VASP relaxed 17 defect structures with PBEsol, and then, with r²SCAN+rVV10, the best at each charge that the defect held. A relaxation stops, often at its first step in the second functional, once it is predicted to gain under 4 meV more in the first or 8 meV in the second, and that gain is counted. One that runs out of steps may have up to 50 meV left. The size correction (after Kumagai and Oba) uses a static permittivity of 13.4.", "O₂ is taken as no richer than at 1000 K and 1 bar, and all else is at 0 K.", "Only the nearest neighbours are listed, so longer bonds may be left out.", "The remaining notes are on the crystal's structure and ground state.", "The ground state's two gaps alone don't show whether spin–orbit coupling has inverted the bands.", "Without spin–orbit coupling, the gap in r²SCAN+rVV10 of a compound of Pb, Bi or Po can be far wider than the real one, as it is in PbTe and Bi₂Te₃.", "With spin–orbit coupling a gap in r²SCAN+rVV10 is usually too narrow, unless the bands are inverted, so it needn't be nearer the real one than the gap without."], "structure": {"cell": {"a": 6.247, "c": 12.489}, "sites": [["Al", "8d", 0.2591, 0.25, 0.125], ["Bi", "4a", 0, 0, 0], ["Sb", "4b", 0, 0, 0.5]], "relaxed_in": "r²SCAN+rVV10", "starting_structure": "a calculated one from the Alexandria database"}, "values": {"host_band_gap_eV": 1.26, "stable_charges": [1, -1], "transition_levels": [{"charges": "+1/-1", "above_valence_band_eV": 0.42, "below_conduction_band_eV": 0.84}], "formation_energy_with_fermi_level_at_valence_band_top_eV": {"+1": 2.93, "0": 3.47, "-1": 3.76, "-2": 5.12, "-3": 6.56}, "formation_energy_with_fermi_level_in_mid_gap_eV": 3.13, "growth_for_these_energies": {"favours_the_defect": "most", "chemical_potentials_from_elements_at_0_K_eV": {"O": -5.62, "Sb": -0.47}, "in_equilibrium_with": ["the phases into which the crystal would decompose, in its place", "elemental Al", "solid AlSb from the Materials Project", "solid Al₂O₃ from the Materials Project"]}, "capture_of_a_carrier": {"charge_before": 1, "captures": "electron", "zero_phonon_line_eV": 0.72, "relaxation_energy_eV": 0.29, "mean_phonon_energy_meV": 17, "huang_rhys_factor": 17.1, "classical_barrier_to_nonradiative_capture_eV": 0.15, "emission_peak_if_radiative_eV": 0.42, "emission_width_at_300_K_eV": 0.3}}, "ground_state": {"method": "r²SCAN+rVV10", "program": "our DFT code", "energy_above_hull_meV_per_atom": 14, "magnetic_order": "none"}, "notes_on_the_results": {"notes": ["Aligned by the mean electrostatic potential, HSE06's valence-band top lies 0.19 eV below r²SCAN+rVV10's, and its conduction-band bottom 0.01 eV below r²SCAN+rVV10's, whose gap is 1.08 eV with the supercell's settings. These values leave out spin–orbit coupling, which narrows the ground state's gap by 0.39 eV. Unless it is said below, a deep level stays put while those edges move, so its depth changes by that edge's shift.", "The level (+1/−1) takes more than one electron at once (negative U), and there the charge 0 lies 0.13 eV higher.", "At a charge of +1, it has 3 Al at 1.92 Å, where Sb had 4 Al at 2.67 Å (of which 1 Al is now 4.08 Å away), and lies 0.7 Å off the site. At a charge of −1, it has 3 Al at 1.86 to 1.93 Å, where Sb had 4 Al at 2.67 Å (of which 1 Al is now 3.34 Å away), and lies 0.9 Å off the site, and one Al atom has moved 1.4 Å towards the defect's site.", "At a charge of −3 it or the atoms near it can rearrange, but the best such structure that was found misses being stable by 0.27 eV where it comes nearest: it has 3 Al at 1.79 to 1.93 Å, where Sb had 4 Al at 2.67 Å (of which 1 Al is now 3.41 Å away), and lies 1.0 Å off the site, and one Al atom has moved 1.6 Å towards the defect's site.", "These energies put the crystal 14 meV per atom above its competing phases of other formulas, which is within the functional's error, so it is taken as level with them, which narrows the chemical potentials' range or fixes them.", "At a charge of +1 the defect can capture an electron from the conduction-band bottom, which frees 0.72 eV. The atoms then move, by 4.6 amu^½ Å in mass-weighted distance, and give 0.29 eV to phonons, so the emission peaks at 0.42 eV. By the forces that set off that motion, the phonons' mean energy is 17 meV, and so the Huang–Rhys factor is 17. That makes the band 0.17 eV wide at half its height in the cold, and 0.30 eV at 300 K. The two states' parabolas cross 0.15 eV up, which is the classical barrier to capture without light. Any error in HSE06's gap passes into these energies. This capture is at the level (+1/0), 0.55 eV above the valence-band top and 0.72 eV below the conduction-band bottom. That isn't among the levels above, since the state at a charge of 0 misses being stable by 0.13 eV where it comes nearest. In that state, with one unpaired electron, it has 3 Al at 1.90 Å, where Sb had 4 Al at 2.67 Å (of which 1 Al is now 3.46 Å away), and lies 0.8 Å off the site. Stiff modes rule the phonons' mean energy, so the Huang–Rhys factor is a lower bound. In our tests in GaN, this method's emission peaks were 0.15 to 0.9 eV too low."], "on_the_method": {"known_error": "Twenty donors' levels were 0.15 eV from measured ones on average, but the seven deeper than 0.1 eV were 0.4 off and the worst 1.4; formation energies were 0.5 eV off for Schottky and Frenkel pairs, nearly all in halides, and a like calculation of neutral oxygen vacancies was 0.8 eV off."}}, "run_times": {"this_property": ["Our DFT code, r²SCAN single point, 2 runs (8 atoms): 5 s (36 k-points) and 8 s (147 k-points) on 4 vCPUs (AMD EPYC).", "Our DFT code, r²SCAN single point with band energies, 2 runs (8 atoms, 36 k-points): 6 s (bands at 14 k-points) and 10 s (bands at 49 k-points) on 4 vCPUs (AMD EPYC).", "Our DFT code, HSE06 single point with band energies (8 atoms, 75 k-points, bands at 3 k-points): 60 s on 16 vCPUs (AMD EPYC).", "Our DFT code, r²SCAN single point with band energies (8 atoms, 75 k-points, bands at 4 k-points): 6 s on 4 vCPUs (AMD EPYC).", "Our DFT code, r²SCAN DFPT Γ-point phonons, permittivity and Born charges with their ground state (8 atoms, 5×5×5 k-mesh, 9×9×9 k-mesh for the density and further k-points of its own for the field's response): 75 s on 16 vCPUs (AMD EPYC).", "pydefect, finite-size charge corrections, 19 runs: 2 to 4 s each on 4 vCPUs, summing to 51 s.", "Its runs, timed or not, include those on the perfect crystal, and any on an element, but not those behind its hull of competing phases."]}}